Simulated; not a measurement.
{"material": "amorphous Nb₂O₅", "defect": "Zr in place of Nb", "method": "These results are calculated by density functional theory, in the hybrid HSE06 unless a key names another functional. The film is modelled by 6 periodic cells, with no surface, which were chosen from 8 for a low energy and a wide gap. First the learned potential PET-MAD-S 1.6 quenched them from the melt at about 60 K/ps, with springs to keep hot anions from pairing. r²SCAN then aged each by keeping whichever of over 100 local disturbances lowered it, and r²SCAN+rVV10 relaxed it to zero stress. Plain r²SCAN then relaxed its atoms once more. Each site is a random Nb atom of a cell. The film only relaxes about the defect, and isn't melted or annealed with it, so an impurity that was there during growth may be bonded otherwise. Our plane-wave PAW DFT code relaxed each charge at fixed volume and spin, first in r²SCAN (500 eV) from distorted starts and from the neighbouring charges' structures, and then in HSE06 (450 eV) from the best of those, at Γ. Spin–orbit coupling and zero-point motion are left out. Charged cells have Kumagai and Oba's correction, and vertical levels that of Gake et al., both in our own code, with the film's dielectric constants from perturbation theory in r²SCAN, at Γ in one to three of its cells.", "known_error": "In our tests, mostly on vacancies, H and main-group guests in oxides and nitrides, a site's thermodynamic level in HSE06 moved by 0.05 eV in VASP at the same structures (root mean square), by 0.2 in a cell four times as large, and by 0.2 with 60% more starts, which moved a mean of six sites by 0.1. Most hardly moved, and a few by 1 eV or more. Those starts moved HSE06's vertical levels by 0.4 eV, and formation energies in both HSE06 and r²SCAN by 0.2, apart from two sites in Si₃N₄. Where we compared them, HSE06's gaps of such cells lay from about 1.5 eV under measured ones (SiO₂ and AlN) to about 1 over (Nb₂O₅), so whether a level near an edge is in a real film's gap isn't settled.", "check_against_measurements": "In HSE06, eleven vertical levels in amorphous oxides were 0.9 eV from measured absorption, photoemission and detrapping energies (root mean square), which misses our bar of 0.6, though an absorption also has the attraction that these leave out. The error in a change was 1.2 eV, against 2.1 for predicting none. HSE06's thermodynamic levels in two silicate glasses failed against redox potentials in melts: under 80% of pairs were in order, and changes were worse than predicting none. A melt compensates each charge and these cells don't, and the errors follow the defect's charge, by about 1 eV for each unit.", "warnings": ["Some of these results are doubtful; see the notes after them."], "definitions": "A level is the Fermi level at which two relaxed charges are equal in energy, whatever barrier lies between them. A vertical level keeps the atoms of its first charge, and has no attraction between electron and hole. Each method's edges are its own highest filled and lowest empty levels of the same cell with nothing added. They can be tail states, and they and the film's own traps can lie on the miscoordinated atoms that a fast quench leaves. U is the level at which a charge gains an electron less that at which it loses one. It is given only at sites where every carrier is on or beside the defect, and the spin on the Zr changes in both steps with no bond between anions made or broken, so its mean needn't be the difference of the mean levels. A carrier counts as spread if under about half of it lies in a sphere of 15 atoms' volume. So small a cell can't hold a shallow, hydrogen-like state. A state with no unpaired electron is spin-restricted. Each method has its own state of each charge, which is the lowest that it found, except that one with a spread carrier has to be 0.7 eV lower to count, and one with a carrier trapped elsewhere 0.5 eV. Charges that weren't tried can be lower, as the film itself can trap further carriers. A bond is any contact within 0.45 Å of the covalent radii's sum that no third atom bridges at over 80°. Formation energies have the Fermi level at the method's own valence edge, and exchange atoms with ω-Zr and bcc Nb. They leave out what the glass itself gained, where undoing the defect shows a gain. If the Zr held all the change, its formal valence would be the charge plus 5. An atom's spin or share is that in its Voronoi cell.", "charges_tried": ["0", "−1", "−2"], "site": "2 of 6", "place_angstrom": [10.24, 8.6, 3.94], "bonds_of_the_Nb_that_was_there_in_r2scan": "O at 1.83, O at 1.86, O at 1.87, O at 1.91, O at 2.62, O at 2.73 Å", "the_host_cells_atoms_by_number_of_bonds_in_r2scan": {"Nb": {"4": 1, "5": 5, "6": 20, "7": 4}, "O": {"2": 50, "3": 23, "4": 2}}, "structure_before_relaxing_made_from_the_r2scan_host": {"lattice_angstrom": [[11.391, -0.51, 0.042], [-0.488, 11.584, 0.526], [0.043, 0.534, 10.915]], "positions_angstrom": {"Nb1": [5.26, 10.96, 2.83], "Nb2": [8.76, 9.0, 11.28], "Nb3": [1.95, 8.01, 8.81], "Nb4": [6.69, 5.4, 1.23], "Nb5": [4.83, 7.76, 6.17], "Nb6": [0.37, 0.76, 4.22], "Nb7": [-0.12, 10.13, 8.88], "Nb8": [6.65, 6.08, 8.39], "Nb9": [3.52, 9.68, 0.13], "Nb10": [10.43, 5.07, 1.25], "Nb11": [1.67, 3.04, 1.54], "Nb12": [6.79, 10.19, 5.58], "Nb13": [8.67, 8.37, 7.57], "Nb14": [6.38, 10.34, 8.86], "Nb15": [2.92, 10.44, 4.98], "Nb16": [6.58, 2.56, 7.84], "Nb17": [9.64, 4.57, 8.52], "Nb18": [7.45, 6.84, 4.54], "Nb19": [3.63, 2.32, 9.85], "Nb20": [2.87, 5.06, 4.37], "Nb21": [8.82, 2.01, 4.93], "Nb22": [0.56, 8.46, 0.79], "Nb23": [5.5, 2.83, 3.35], "Nb24": [8.36, 11.47, 2.32], "Nb25": [11.1, 1.34, 9.71], "Nb26": [10.67, 5.27, 5.07], "Nb27": [3.59, 5.12, 7.64], "Nb28": [3.33, 1.75, 6.16], "Nb29": [3.07, 6.44, 1.17], "O30": [2.12, 3.67, 3.23], "O31": [10.57, 5.36, 3.07], "O32": [6.5, 6.59, 6.31], "O33": [5.41, 2.52, 9.53], "O34": [3.23, 4.17, 9.18], "O35": [8.13, 2.49, 6.68], "O36": [4.93, 9.71, 1.4], "O37": [3.04, 1.72, 8.12], "O38": [1.25, 2.47, 10.36], "O39": [4.11, 1.92, 4.41], "O40": [6.8, 0.62, 8.24], "O41": [-0.38, 12.03, 8.93], "O42": [7.72, 4.2, 8.6], "O43": [3.11, 11.46, 6.59], "O44": [9.39, 8.85, 9.34], "O45": [6.4, 5.88, 10.19], "O46": [10.06, 7.05, 0.84], "O47": [3.05, 3.86, 6.32], "O48": [1.02, 10.76, 4.89], "O49": [2.6, 4.69, 0.88], "O50": [3.16, 7.76, 10.23], "O51": [10.87, 7.31, 5.12], "O52": [7.07, 10.4, 3.59], "O53": [5.46, 1.19, 2.3], "O54": [9.95, 3.49, 4.77], "O55": [3.2, 8.7, 5.53], "O56": [7.1, 2.83, 4.18], "O57": [0.13, 9.07, 2.55], "O58": [0.27, 8.11, 9.55], "O59": [9.91, 10.48, 4.14], "O60": [1.52, 9.55, 7.83], "O61": [5.31, 2.24, 6.65], "O62": [1.63, 9.46, -0.65], "O63": [8.53, 4.79, 1.21], "O64": [10.33, 0.9, 5.34], "O65": [8.23, 8.64, 5.63], "O66": [2.51, 8.48, 1.42], "O67": [8.92, 9.64, 1.8], "O68": [7.43, 10.2, 10.33], "O69": [8.78, 7.67, 3.35], "O70": [0.76, 1.55, 2.6], "O71": [7.28, 0.09, 0.97], "O72": [0.87, 6.56, 0.96], "O73": [1.09, 5.4, 5.1], "O74": [6.99, 8.11, 8.61], "O75": [4.61, 4.4, 3.96], "O76": [5.0, 10.75, 4.81], "O77": [10.25, 2.72, 8.81], "O78": [8.63, 6.44, 7.97], "O79": [8.7, 5.75, 5.27], "O80": [7.81, 10.2, 7.48], "O81": [2.1, 6.42, 7.87], "O82": [5.89, 3.76, 1.67], "O83": [7.66, 0.34, 5.22], "O84": [1.57, 1.62, 5.44], "O85": [11.38, 3.4, 1.16], "O86": [4.6, 9.93, 9.5], "O87": [5.85, 8.23, 4.63], "O88": [6.75, 5.88, 3.15], "O89": [10.29, 5.29, 10.01], "O90": [3.28, 10.69, 3.16], "O91": [3.26, 12.01, 11.03], "O92": [10.66, 4.99, 7.04], "O93": [3.22, 2.21, 0.83], "O94": [5.49, 4.56, 7.73], "O95": [4.72, 6.9, 8.0], "O96": [9.01, 1.27, 3.03], "O97": [2.77, 6.39, 3.11], "O98": [7.49, 7.8, 11.74], "O99": [4.89, 6.36, 1.27], "O100": [3.78, 6.2, 5.74], "O101": [10.0, 0.47, 0.26], "O102": [10.79, 9.83, 10.94], "O103": [10.41, 9.2, 7.25], "O104": [5.49, 9.49, 6.96], "Zr105": [10.24, 8.6, 3.94]}}, "gap_in_hse06_ev": 4.24, "gap_in_r2scan_ev": 3.14, "levels": [{"charges": "0/−1", "above_valence_edge_in_hse06_ev": 0.85, "below_conduction_edge_in_hse06_ev": 3.39, "above_valence_edge_in_r2scan_ev": 0.62, "notes_on_hse06": ["Here the spin changes on the atoms beside the Zr, and hardly on the Zr itself."]}, {"charges": "−1/−2", "above_valence_edge_in_hse06_ev": 3.86, "below_conduction_edge_in_hse06_ev": 0.38, "above_valence_edge_in_r2scan_ev": 3.09, "notes_on_hse06": ["Here a carrier lies mainly on the film's atoms beyond the defect's first neighbours at charge −2, in a trap that the film has anyway or that the defect made."]}], "vertical_levels": [{"from_charge": "0", "to_charge": "−1", "above_valence_edge_in_hse06_ev": 2.61, "below_conduction_edge_in_hse06_ev": 1.63}], "states_in_hse06": [{"charge": "0", "unpaired_electrons": 1, "carriers": "on or beside the defect", "lowest_of_the_charges_tried_at_fermi_levels": "below 0.85 eV", "formation_energy_in_r2scan_ev": -0.18, "bonds_of_the_added_Zr": "O at 1.93, O at 1.98, O at 2.04, O at 2.15, O at 2.18 Å", "atoms_with_most_spin": [{"atom": "O69", "spin": 0.78, "from_the_added_atom_angstrom": 2.2, "bonds": "Nb at 2.04, Zr at 2.15 Å"}, {"atom": "O79", "spin": 0.19, "from_the_added_atom_angstrom": 3.6, "bonds": "Nb at 1.79, Nb at 2.10 Å"}], "other_minima": [{"uncorrected_energy_over_this_in_hse06_ev": -0.48, "unpaired_electrons": 1, "carriers": "some trapped elsewhere in the film"}, {"uncorrected_energy_over_this_in_hse06_ev": 0.52, "unpaired_electrons": 1}], "unpaired_electrons_tried_in_either_method": [1], "starts": {"HSE06": 4, "r²SCAN": 11}, "largest_force_ev_per_angstrom": 0.039, "relaxed_positions_of_atoms_that_moved_over_0.15_angstrom": {"O30": [2.28, 3.66, 3.14], "O36": [4.88, 9.86, 1.4], "O51": [11.17, 7.1, 5.21], "O54": [9.75, 3.59, 4.78], "O57": [0.33, 9.14, 2.53], "O59": [9.94, 10.63, 4.04], "O64": [10.39, 1.05, 5.29], "O67": [8.8, 9.53, 1.87], "O69": [9.06, 7.75, 3.53], "O73": [1.12, 5.11, 5.04], "O79": [8.83, 5.97, 5.15], "O88": [6.83, 6.04, 3.1], "Zr105": [10.8, 8.8, 4.26]}}, {"charge": "−1", "unpaired_electrons": 0, "lowest_of_the_charges_tried_at_fermi_levels": "above 0.85 eV and below 3.86 eV", "formation_energy_in_r2scan_ev": 0.44, "correction_included_in_hse06_ev": 0.02, "bonds_of_the_added_Zr": "O at 1.97, O at 1.97, O at 2.01, O at 2.04, O at 2.46, O at 2.65 Å", "other_minima": [{"uncorrected_energy_over_this_in_hse06_ev": 0.33, "unpaired_electrons": 0}], "unpaired_electrons_tried_in_either_method": [0], "starts": {"HSE06": 3, "r²SCAN": 9}, "largest_force_ev_per_angstrom": 0.031, "relaxed_positions_of_atoms_that_moved_over_0.15_angstrom": {"Nb18": [7.59, 6.91, 4.5], "O51": [11.04, 7.12, 5.24], "O59": [9.9, 10.66, 3.93], "O69": [8.91, 7.73, 3.47], "O73": [1.1, 5.2, 5.05], "Zr105": [10.45, 8.72, 4.17]}}, {"charge": "−2", "unpaired_electrons": 1, "carriers": "some trapped elsewhere in the film", "lowest_of_the_charges_tried_at_fermi_levels": "above 3.86 eV", "formation_energy_in_r2scan_ev": 3.53, "correction_included_in_hse06_ev": 0.11, "bonds_of_the_added_Zr": "O at 1.98, O at 2.00, O at 2.02, O at 2.04, O at 2.41, O at 2.48 Å", "atoms_with_most_spin": [{"atom": "Nb13", "spin": 0.7, "from_the_added_atom_angstrom": 3.9, "bonds": "O at 1.99, O at 2.06, O at 2.07, O at 2.08, O at 2.09, O at 2.09, O at 2.37 Å"}], "other_minima": [{"uncorrected_energy_over_this_in_hse06_ev": 0.21, "unpaired_electrons": 1}], "unpaired_electrons_tried_in_either_method": [1], "starts": {"HSE06": 3, "r²SCAN": 8}, "largest_force_ev_per_angstrom": 0.026, "relaxed_positions_of_atoms_that_moved_over_0.15_angstrom": {"Nb7": [-0.27, 10.02, 8.78], "Nb13": [8.45, 8.24, 7.51], "Nb18": [7.63, 6.96, 4.49], "O32": [6.76, 6.92, 6.48], "O36": [4.83, 9.83, 1.4], "O42": [7.67, 4.02, 8.72], "O51": [11.02, 7.12, 5.26], "O58": [0.19, 8.02, 9.45], "O59": [9.92, 10.68, 3.88], "O65": [8.35, 8.79, 5.49], "O67": [8.78, 9.62, 1.69], "O69": [8.95, 7.65, 3.39], "O73": [1.11, 5.24, 5.1], "O74": [6.9, 8.11, 8.75], "O78": [8.55, 6.29, 8.19], "O89": [10.27, 5.13, 10.08], "O91": [3.1, 12.01, 10.95], "Zr105": [10.39, 8.73, 4.21]}}], "notes_on_the_results": {"warnings": ["A later check found that this learned potential's quench tends to leave Nb₂O₅ too open. We haven't tested how that affects the defects."]}}